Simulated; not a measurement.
{"formula": "K4MgZnSn2", "space_group": "C2/m", "property": "electric field gradients and quadrupole couplings", "method": {"name": "r²SCAN", "program": "dft", "known_error": "In our tests on 74 crystals, 83 quadrupole couplings of various elements lay typically 10% from the measured ones, and within 25% four times in five, though small ones can be far off."}, "notes": ["The gradients are for atoms at rest. Vzz is the tensor's principal value of largest size. A coupling is the size of eQVzz/h, for the isotope's tabulated quadrupole moment Q (Stone, IAEA, INDC(NDS)-0833, 2021).", "Spin–orbit coupling is left out, which can move the gradients at and beside Sn. In our tests it moved some heavy elements' by next to nothing, and Bi's in Bi₂Se₃ by over half."], "caution": "The crystal's structure or ground state is in some doubt; see the notes after the results.", "values": {"sites": {"K": {"Vzz_1e21_V_per_m2": -1.1, "asymmetry": 0.61, "isotope": "39K", "quadrupole_coupling_size_MHz": 1.61, "highest_NQR_line_MHz": 0.852}, "Mg": {"Vzz_1e21_V_per_m2": -4.14, "asymmetry": 0.16, "isotope": "25Mg", "quadrupole_coupling_size_MHz": 19.9, "highest_NQR_line_MHz": 5.95}, "Zn": {"Vzz_1e21_V_per_m2": -12.4, "asymmetry": 0.13, "Vzz_axis": "towards a neighbouring Sn", "isotope": "67Zn", "quadrupole_coupling_size_MHz": 36.5, "highest_NQR_line_MHz": 10.9}, "Sn": {"Vzz_1e21_V_per_m2": 2.04, "asymmetry": 0.06}}}, "structure": {"cell": {"a": 8.6, "b": 10.95, "c": 6.298, "beta": 91.7}, "sites": [["K", "8j", 0.1384, 0.329, 0.7468], ["Mg", "2a", 0, 0, 0], ["Zn", "2c", 0, 0, 0.5], ["Sn", "4i", 0.2527, 0, 0.7385]], "relaxed_in": "r²SCAN", "starting_structure": "a calculated one from the Open Quantum Materials Database"}, "ground_state": {"method": "r²SCAN", "program": "dft", "energy_above_hull_meV_per_atom": 0, "magnetic_order": "none"}, "notes_on_the_results": {"notes": ["The remaining notes are on the crystal's structure and ground state.", "In r²SCAN, a gap as narrow as this crystal's is often half the real one, or less."]}, "run_times": {"this_property": ["r²SCAN single point with electric field gradients (8 atoms, 144 k-points): 10 s on 4 vCPUs (AMD EPYC)."]}}